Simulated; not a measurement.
{"formula": "AgPuBr4", "space_group": "C2/m", "property": "band gap", "method": {"name": "HSE06, without phonons or spin–orbit coupling", "program": "dft", "known_error": "We have no test on such magnets, and in our tests on four magnetic dioxides of actinides HSE06 missed the measured gap by 0.3 eV on average."}, "notes": ["Whether the gap is direct is judged in the zone of the magnetic cell, which is twice as large as the crystal's primitive cell and folds its bands.", "Spin–orbit coupling, which is left out, splits a partly filled f shell, and may change this gap markedly.", "The remaining notes are on the crystal's structure and ground state.", "A partly filled 5f shell has several states in r²SCAN, and a calculation can end in one that is up to 0.1 eV per atom above the lowest, with another gap and another ranking of the magnetic orders.", "r²SCAN puts the filled 5f levels of plutonium too high and the empty ones too low, so the real gap may be much wider than r²SCAN's, as it was by 1.5 to 2 eV in our tests of three dioxides.", "r²SCAN+rVV10 can choose the wrong magnetic order, or give one to a crystal that really has none."], "caution": "The crystal's structure or ground state is in some doubt; see the notes after the results.", "values": {"band_gap_eV": 2.8, "gap_type": "indirect, but nearly direct", "least_direct_gap_eV": 2.82, "band_gap_with_spin_orbit_eV": null}, "structure": {"cell": {"a": 14.168, "b": 4.269, "c": 6.853, "beta": 116.26}, "sites": [["Ag", "2a", 0, 0, 0], ["Pu", "2d", 0, 0.5, 0.5], ["Br", "4i", 0.1335, 0, 0.4763], ["Br", "4i", 0.3764, 0, 0.0435]], "relaxed_in": "r²SCAN+rVV10", "starting_structure": "a calculated one from the Alexandria database"}, "ground_state": {"method": "r²SCAN+rVV10", "program": "dft", "energy_above_hull_meV_per_atom": 46, "band_gap_eV": 1.02, "band_gap_with_spin_orbit_eV": 0.85, "magnetic_order": "antiferromagnetic"}, "notes_on_the_results": {"notes": ["HSE06 with spin–orbit coupling isn't set up here for magnets. The change that the coupling makes in r²SCAN+rVV10 would leave a gap of 2.63 eV, but what it does to this partly filled shell there needn't hold in HSE06.", "The remaining notes are on the crystal's structure and ground state.", "The ground state's moments on plutonium are the spins alone, without the orbital moments that spin–orbit coupling brings. The real moments on plutonium, and their order, may be quite different, or they may vanish."]}, "run_times": {"this_property": ["HSE06 single point with band energies, 2 runs (12 atoms, 3×3×3 k-mesh, bands at 8 k-points, spin-polarised): 11 to 14 min each on 16 vCPUs (Intel Xeon).", "PBEsol+U single point, 2 runs (12 atoms, 8 k-points, spin-polarised): 19 s to 1.7 min each on 4 vCPUs (Intel Xeon).", "PBEsol+U search for the lowest filling of the orbitals (12 atoms, 8 k-points, spin-polarised, light settings): 2.6 min on 4 vCPUs (Intel Xeon).", "Together these used 6.9 vCPU-hours."]}}